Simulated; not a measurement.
{"formula": "Cs2Bi2MnS5", "space_group": "Pnma", "property": "magnetic ground state among collinear orders", "method": {"name": "r²SCAN+rVV10", "program": "dft", "known_error": "On insulators without a U in our tests, it told rightly whether a magnet has a net moment or is an antiferromagnet in 124 of 135, missed measured ordered moments by 0.4 μB on average, and gave an order to 9 of 22 that really have none. Its competing phases and elements may have used any of our builds. Put on one zero, their energies agreed within 0.13 meV per atom in nine of ten, but about one magnetic run in fifty ended in another state."}, "notes": ["The moments are spins alone, and a site's is that within a sphere whose radius is about 0.4 of its atom's shortest bond.", "A label such as S1 counts that element's sites, in the structure's order.", "The values with spin–orbit coupling rest on a further run, with no atom moved and the spins started along c. All the others leave it out.", "Without spin–orbit coupling, the gap in r²SCAN+rVV10 of a compound of Pb, Bi or Po can be far wider than the real one, as it is in PbTe and Bi₂Te₃.", "With spin–orbit coupling a gap in r²SCAN+rVV10 is usually too narrow, so it needn't be nearer the real one than the gap without."], "caution": "Some of these results are doubtful; see the notes after them.", "values": {"magnetic_order": "antiferromagnetic", "kind_of_order_is_decided_in_this_method": true, "net_moment_μB_per_formula_unit": 0.0, "site_moments_μB": {"Mn": [4.12, -4.12], "S1": [0.04, -0.04], "S2": [0.04, -0.04]}, "with_spin_orbit": {"sizes_of_spin_moments_μB": {"Mn": 4.12}}, "without_it_on_the_same_k_points": {"sizes_of_spin_moments_μB": {"Mn": 4.12}}, "list_of_orders": [{"order": "the ground state's order (spins opposed in all of the Mn–Mn pairs at 4.13 Å, half at 8.70 Å and half at 8.80 Å)", "energy_meV_per_magnetic_atom": -57}, {"order": "spins opposed in all of the Mn–Mn pairs at 4.13 Å, half at 8.70 Å and all at 8.80 Å", "energy_meV_per_magnetic_atom": -56}, {"order": "spins opposed in all of the Mn–Mn pairs at 4.13 Å, half at 8.70 Å and none at 8.80 Å", "energy_meV_per_magnetic_atom": -56}, {"order": "spins opposed in none of the Mn–Mn pairs at 4.13 Å, all at 8.70 Å and all at 8.80 Å", "energy_meV_per_magnetic_atom": -0.1}, {"order": "parallel spins", "energy_meV_per_magnetic_atom": 0}]}, "structure": {"cell": {"a": 15.835, "b": 4.121, "c": 18.28}, "sites": [["Cs", "4c", 0.0069, 0.25, 0.1233], ["Cs", "4c", 0.4626, 0.25, 0.8831], ["Bi", "4c", 0.2529, 0.25, 0.5169], ["Bi", "4c", 0.2923, 0.25, 0.1973], ["Mn", "4c", 0.2083, 0.25, 0.8549], ["S", "4c", 0.1067, 0.25, 0.7557], ["S", "4c", 0.139, 0.25, 0.9722], ["S", "4c", 0.2123, 0.25, 0.3446], ["S", "4c", 0.3186, 0.25, 0.6491], ["S", "4c", 0.3652, 0.25, 0.0616]], "relaxed_in": "r²SCAN+rVV10", "starting_structure": "a calculated one from the Materials Project"}, "ground_state": {"method": "r²SCAN+rVV10", "program": "dft", "energy_above_hull_meV_per_atom": 1}, "notes_on_the_results": {"notes": ["By their coarse meshes of k-points, the list's energies can be several meV off.", "Spins are opposed in all of the Mn–Mn pairs at 4.12 Å. The spins form (112) layers 1.5 to 2.1 Å apart, two up and two down.", "This is the lowest state found from ten collinear starts. The list's distances and energies, per Mn, are from rougher runs with fewer k-points, on the structure relaxed from parallel spins. With the two compared states relaxed and with the full k-points, this state lies 60 meV per Mn below parallel spins. The list leaves out further states, from +0.1 up.", "The ground state's band edges weren't searched for again with spin–orbit coupling, so its gap with that may be too wide."]}}